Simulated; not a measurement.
{"film": "amorphous In–Zn oxide (In:Zn = 1:5)", "defect": "one added H", "method": "Plane-wave PAW DFT in VASP 6.6.1, with the potentials In_d, Ga_d_GW, Zn, O and H, at 450 eV, in a periodic amorphous cell of about 72 metal atoms, made self-consistent at the one k-point (¼, ¼, ¼). Each run begins with a rough one in PBEsol, which in a charged cell gives a BRMIX warning, as it starts from neutral atoms. Every run is a single point at a structure that r²SCAN relaxed in our DFT code, in a cell that a learned potential had quenched. A defect's structure is a minimum from a search about one site. It needn't be the lowest there, nor its charge the stable one. The cell has one defect for about 100 O, and a uniform background cancels any charge. Its O are matched to the perfect film's by the least movement, which also names any vacant site, and a distance from the defect is from the nearest of that site and its H. r²SCAN and LAK are meta-GGAs, and HSE06 is a screened hybrid. A shift is a core electron's binding energy, as XPS sees it, less its element's mean in the perfect cell. An initial-state shift has no hole, and is that of the depth of r²SCAN's 1s level, for the metals too. A shift with the hole comes from the cost in total energy of taking an electron from one atom's O 1s, In 3d, Ga 2p or Zn 2p shell and out of the cell, while the valence electrons relax, without spin, and the atoms and the other core electrons are held. That cost less the 1s level's depth is set against its mean over eight O, or two atoms of that metal, drawn at random from the perfect cell, and the difference is added to the initial-state shift. A defect's cell is aligned with the perfect one on the levels of the half of the atoms that lie furthest from the defect. The atoms described are any hydroxyl's O, the nearest metal to any H on metal and, where electrons are trapped, the nearby metal or pair of metals whose spheres gain most s electrons in r²SCAN. Beside an H, those must also match the metals that hold the electrons in our DFT code. If that leaves no O or no metal, the most changed one is added, which is that within 4 Å whose 1s level the defect moves most, up or down. In, Ga and Zn count as bonded to O within 2.65, 2.35 and 2.5 Å, and to H within 2.45, 2.2 and 2.25, and H to O within 1.3.", "film's_making": "The film is modelled by 6 cubic, periodic and stoichiometric cells of 150 atoms, with no surface and no hydrogen of their own. A learned potential cooled each from a melt, at 30 K/ps from 1,900 to 700 K, at no pressure. Most compositions were cooled more slowly, but those like this one then tend to crystallise. 2 more of this film's cells were dropped for beginning to crystallise. r²SCAN relaxed the cells to zero pressure, though a cube keeps a shear stress of about 1 GPa, and aged them: it put a vacancy (neutral, and +2) or a proton at each O, or a hydride beside each metal atom, relaxed, undid that and relaxed again, and kept any form that was over 0.04 eV lower with no O–O or metal–metal bond. A wider search can still find lower ones. A sputtered or ALD film isn't made so, and its structure may differ.", "known_errors": "An initial-state shift can have the wrong sign beside a defect: in our first 450 or so defects, r²SCAN's hole added 0.4 to 1.0 eV at a hydroxyl, and took 0.3 to 1.0 eV from a metal with trapped electrons, 0.2 ± 0.1 from a hydride's metal and 0.1 ± 0.2 from an O beside a vacancy. Beside a charged defect that was alone, with no free carriers, the shifts would be roughly 0.2 eV higher for each positive charge and lower for each negative one, which can be 100% of them, and that isn't added. The few drawn atoms leave the zero of the shifts with a hole unsure by about 0.04 eV, or 8% of a shift of 0.5 eV. In five defects' cells, a cutoff of 600 eV or four k-points moved r²SCAN's shifts by at most 0.01 eV, or 2% of their mean size. Between gases, such shifts were within about 5% of those of PySCF with all electrons, though each metal had only two or three gases. No larger cell was tried, and no second code has repeated a film.", "lab_check": "Against hydroxyls' measured O 1s shifts in eight crystalline hydroxides and oxyhydroxides, r²SCAN's were 14% (0.16 eV) off on average, mostly too small, which passes our bar of 25%. LAK's and HSE06's were 12% off. In amorphous InGaZnO₄, ZnGa₂O₄ and ZnAl₂O₄, seven separations of O 1s from a metal's line, less the same in that metal's own oxide, were 92% (0.23 eV) off in r²SCAN, which misses that bar, though the sources themselves scatter by 0.1 to 0.3 eV. The shifts of metal–metal bonds in GaSe and InSe had the right sign and were 33% too small, but are too few for a test. No shift at a vacancy or a hydride was checked.", "series": "XPS shifts: added H atoms in amorphous In–Zn oxide (In:Zn = 1:5)", "cell": {"name": "cell 5, site 81", "atoms_with_no_defect": "In12 Zn60 O78", "side_Å": 12.18, "film's_density_g/cm³": 5.92}, "charge": "+1", "hydrogen_is": "a hydroxyl", "atoms_within_4_Å_of_the_defect_or_described_below,_by_their_numbers_in_this_cell,_xyz_in_Å": "H 150: 0.00 0.00 0.00; O 81: -0.91 -0.11 0.40; O 133: 1.38 -0.03 -0.83; Zn 63: 0.93 1.68 -1.19; Zn 12: -1.21 -2.07 -0.06; Zn 21: -1.05 0.41 2.32; Zn 53: 1.17 -1.79 -1.61; Zn 35: -2.63 0.92 -0.11; Zn 18: 1.06 -2.03 1.85; Zn 45: 2.97 -0.13 0.31; O 100: -0.10 2.13 2.11; Zn 26: -0.80 -0.33 -2.88; O 121: -0.73 -2.16 -1.98; O 76: 2.20 -0.47 2.16; O 103: 1.60 -2.70 0.07; Zn 58: 1.76 1.48 2.20; O 82: -2.52 0.04 -1.94; O 107: -0.82 -2.49 1.82; O 118: -0.22 1.80 -2.76; Zn 64: -0.67 3.31 0.69; O 74: 2.90 1.82 0.64; O 137: -3.07 0.34 1.90; O 116: 0.71 3.51 -0.71; O 84: -2.42 2.88 -0.07; O 126: -0.28 -0.50 3.87; O 138: -3.18 -2.34 -0.04", "about_this_form": ["A wider search in r²SCAN has since found a lower form at this site and charge.", "The film doesn't go back once this defect is undone, so its changes include a lasting rearrangement."], "atoms": [{"line": "O 1s of atom 81", "is": "a hydroxyl's O", "neighbours_(and_how_many_O_each_metal_has)": "Zn at 1.99 Å (4 O), Zn at 2.04 Å (4 O), Zn at 2.07 Å (5 O); H at 0.999 Å", "from_the_defect_Å": 1.0, "in_the_perfect_film": "Zn at 1.95 Å (4 O), Zn at 1.99 Å (4 O), Zn at 1.99 Å (4 O), Zn at 2.05 Å (5 O)", "moved_from_there_Å": 0.35, "initial-state_shift_in_r²SCAN_eV": 0.27, "of_which_the_change_from_the_perfect_film_eV": 0.39, "shift_with_the_hole_eV": {"r²SCAN": 0.89, "LAK": 1.01, "HSE06": 0.89}}, {"line": "Zn 2p of atom 63", "is": "the most changed metal within 4 Å", "neighbours": "O at 1.81, 1.90 and 1.94 Å; nearest metal Zn at 2.70 Å", "from_the_defect_Å": 2.26, "in_the_perfect_film": "O at 1.95, 1.95, 2.00 and 2.00 Å; nearest metal Zn at 2.84 Å", "moved_from_there_Å": 0.75, "initial-state_shift_in_r²SCAN_eV": 0.62, "of_which_the_change_from_the_perfect_film_eV": 0.81, "shift_with_the_hole_eV": {"r²SCAN": 0.41, "LAK": 0.39, "HSE06": 0.42}}], "other_atoms_within_4_Å": {"columns": "the atom (and its neighbours), its distance from the defect in Å, its initial-state shift in r²SCAN, and the change in that from the perfect film, in eV", "rows": ["O 133 (Zn3, was Zn4) 1.61 -0.34 -0.16", "Zn 12 (4 O) 2.40 -0.07 -0.01", "Zn 21 (4 O) 2.58 0.09 0.01", "Zn 53 (4 O) 2.68 -0.12 -0.19", "Zn 35 (5 O) 2.79 -0.25 0.01", "Zn 18 (4 O) 2.94 0.11 -0.12", "Zn 45 (4 O) 2.98 -0.04 -0.12", "O 100 (Zn4) 3.00 -0.06 0.03", "Zn 26 (4 O) 3.01 0.62 0.13", "O 121 (Zn4) 3.02 0.14 0.06", "O 76 (Zn4) 3.12 -0.05 -0.04", "O 103 (Zn4) 3.14 -0.19 -0.20", "Zn 58 (4 O) 3.18 -0.16 0.00", "O 82 (Zn4) 3.18 0.31 0.14", "O 107 (InZn3) 3.19 -0.12 -0.18", "O 118 (Zn4) 3.30 -0.20 0.16", "Zn 64 (4 O) 3.45 -0.02 0.05", "O 74 (Zn4) 3.48 0.04 0.17", "O 137 (Zn5) 3.63 0.14 -0.02", "O 116 (Zn4) 3.65 0.19 0.35", "O 84 (Zn4) 3.76 0.03 0.06", "O 126 (InZn3) 3.91 0.09 0.01", "O 138 (Zn4) 3.95 0.10 0.01"]}, "initial-state_shifts_in_r²SCAN_of_the_cell's_77_O_other_than_a_hydroxyl's": {"mean_change_from_the_perfect_film_of_the_14_within_4_Å_eV": 0.03, "greatest_eV": {"here": 0.81, "at_the_same_sites_in_the_perfect_film": 0.9}, "number_over_+0.8_eV": {"here": 1, "at_the_same_sites_in_the_perfect_film": 1}}, "rough_addition_to_the_shifts_beside_the_defect_if_it_were_alone,_with_no_background_or_free_carriers,_as_a_point_charge_in_the_film's_calculated_static_permittivity_eV": 0.23, "mean_seconds_for_one_hole_on_16_vCPUs,_with_the_last_two_starting_from_r²SCAN's_orbitals": {"the start in PBEsol": 137, "r²SCAN": 235, "LAK": 325, "HSE06": 1940}, "run_times": ["r²SCAN ground state, with core levels and field gradients, in VASP, 2 runs (150 to 151 atoms): 380 to 383 s each on 16 vCPUs (Intel Xeon).", "single points with a core hole in r²SCAN, then LAK, then HSE06, in VASP, 2 runs (151 atoms): 2,563 to 2,716 s each on 16 vCPUs (Intel Xeon).", "LAK ground state, with core levels and field gradients, in VASP (151 atoms): 491 s on 16 vCPUs (Intel Xeon).", "HSE06 ground state, with core levels and field gradients, in VASP (151 atoms): 1,953 s on 16 vCPUs (AMD EPYC)."]}